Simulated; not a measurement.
{"formula": "LaPtZn2Al", "space_group": "Imm2", "property": "Bader charges", "method": {"name": "r²SCAN, with Bader's analysis of the density", "program": "our DFT code", "known_error": "In our tests on over 100 crystals, our DFT code's and VASP's mean charges of an element differed by 0.01 e in the median, and by about 0.3 e at most, in perchlorates, where our DFT code's match a calculation with all the electrons."}, "notes": ["Sites are numbered by element in the order of the structure's list, and are given only where an element's atoms differ by 0.05 e or more.", "A Bader charge is not an oxidation state: in a salt it's usually smaller, and in an alloy it also counts how the atoms share the space.", "Our own script averages the atoms' charges, and gives any maximum of the density on a bond between two like atoms of a non-metal or metalloid to those atoms.", "Electrons between the atoms, as in an electride, count as an atom's unless the density has a maximum there.", "The values leave out spin–orbit coupling."], "values": {"mean_charges_e": {"La": 1.59, "Pt": -2.13, "Zn": -0.35, "Al": 1.24}, "charges_of_unlike_sites_e": {"Zn1": -0.7, "Zn2": 0.0}, "mean_basin_volumes_Å3": {"La": 21.9, "Pt": 29.1, "Zn": 17.8, "Al": 11.4}}, "structure": {"cell": {"a": 4.104, "b": 4.312, "c": 11.087}, "sites": [["La", "2a", 0, 0, 0], ["Pt", "2a", 0, 0, 0.3819], ["Zn", "2a", 0, 0, 0.6129], ["Zn", "2b", 0, 0.5, 0.2494], ["Al", "2b", 0, 0.5, 0.7516]], "relaxed_in": "r²SCAN", "starting_structure": "a calculated one from the Alexandria database"}, "ground_state": {"method": "r²SCAN", "program": "our DFT code", "energy_above_hull_meV_per_atom": 58, "magnetic_order": "none"}, "run_times": {"this_property": ["Our DFT code, r²SCAN single point with Bader charges (5 atoms, 864 k-points): 30 s on 4 vCPUs (AMD EPYC)."]}}